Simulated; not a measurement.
{"formula": "Ba2Mg4GeSi3", "space_group": "P-4m2", "property": "orbital make-up of the electronic states", "method": {"name": "r²SCAN, with Löwdin's projections of the states", "program": "our DFT code", "known_error": "In our tests on 61 crystals, our DFT code and VASP agreed within 0.05 eV on a centre and 1 point on a share nine times in ten, but another choice of orbitals often changes a share by 10 to 60% of itself, and typically moves a centre by 0.1 eV, or by 0.3 for an early metal's d and 0.7 for a metal's p."}, "notes": ["Our DFT code projects the states on free atoms' orbitals, made orthogonal by Löwdin's method, and our own script averages over energy, so counts and shares are approximate.", "A shell's centre is the mean energy of the middle 80% of its filled states, over all its element's atoms, and its marks are the means around their 10% and 90% points. Its count includes its share of the bonds, so a formally empty shell has one too.", "Energies are from the Fermi level, and states are counted down to −17 eV. A shell may have gaps between its marks, so its centre is a mean and needn't be a level. Weight in a distant band can pull a mark far out, and the centre too.", "Densities of states are of both spins, and are converged to about 5%, except beside narrow peaks and in dips. Those at the Fermi level are averaged over about 0.1 eV, so beside a steep edge they take in its tail.", "The rest of the states lies in shells that aren't named, such as most elements' outer s, or in no orbital, as between the atoms. Most metals' empty p shells aren't projected on, so their neighbours' counts and shares take in part of that weight.", "The empty d shell of Ba is projected on for the shares, and not for the counts.", "The d shell of Ba is wide enough to take in part of the neighbours' states, so its weight at the Fermi level can be too high.", "These states are calculated without spin–orbit coupling, which would split Ba 5p."], "values": {"filled_shells": {"Ba 5p": {"electrons_per_atom": 6.0, "centre_eV": -13.43, "lower_mark_eV": -13.5, "upper_mark_eV": -13.0}, "Ge 4s": {"electrons_per_atom": 1.8, "centre_eV": -8.1, "lower_mark_eV": -9.5, "upper_mark_eV": -3.9}, "Ge 4p": {"electrons_per_atom": 3.6, "centre_eV": -2.13, "lower_mark_eV": -5.3, "upper_mark_eV": -0.6}, "Si 3p": {"electrons_per_atom": 4.1, "centre_eV": -1.68, "lower_mark_eV": -3.6, "upper_mark_eV": -0.5}}, "states_at_the_fermi_level_per_eV_per_atom": 0.24, "mean_states_per_eV_per_atom_in_ranges_from_the_fermi_level": {"−1.5 to 0 eV": 0.62, "−0.3 to 0 eV": 0.27, "0 to 0.3 eV": 0.21, "0 to 1.5 eV": 0.16}, "shares_at_the_fermi_level_percent": {"Si 3p": 58, "Ge 4p": 19, "Ba 5d": 12, "Ge 4s": 2, "the rest": 9}, "states_at_the_fermi_level_per_eV_per_atom_of_its_element": {"Ba 5d": 0.14, "Ge 4s": 0.048, "Ge 4p": 0.46, "Si 3p": 0.46}}, "structure": {"cell": {"a": 4.63, "c": 11.368}, "sites": [["Ba", "2g", 0, 0.5, 0.2529], ["Mg", "1a", 0, 0, 0], ["Mg", "1b", 0.5, 0.5, 0], ["Mg", "2g", 0, 0.5, 0.6307], ["Ge", "1c", 0.5, 0.5, 0.5], ["Si", "1d", 0, 0, 0.5], ["Si", "2g", 0, 0.5, 0.8659]], "relaxed_in": "r²SCAN", "starting_structure": "a calculated one from the Alexandria database"}, "ground_state": {"method": "r²SCAN", "program": "our DFT code", "energy_above_hull_meV_per_atom": 65, "magnetic_order": "none"}, "notes_on_the_results": {"notes": ["Within 1.5 eV of the Fermi level the density of states, per eV and atom and averaged over about 0.1 eV, is highest (0.99) at −1.15 eV. It stays above half of that from −1.68 to −0.48 eV, which reaches beyond those 1.5 eV. Within 1.5 eV of the Fermi level it is lowest (0.093) at +0.60 eV."]}, "run_times": {"this_property": ["Our DFT code, r²SCAN single point with density of states, 2 runs (10 atoms, 192 k-points, 1,176-point k-mesh for the density of states): 23 to 26 s each on 16 vCPUs (AMD EPYC).", "Of these, the runs added for the analysis of the shells (methods run: r²SCAN) used 6.1 vCPU-minutes.", "Of these, the runs added for the analysis of the Fermi level (methods run: r²SCAN) used 6.9 vCPU-minutes.", "A calculation may also rest on runs that weren't added for it."]}}